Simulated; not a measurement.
{"formula": "Ca10Si6F", "space_group": "I-42m", "property": "orbital make-up of the electronic states", "method": {"name": "r²SCAN, with Löwdin's projections of the states", "program": "our DFT code", "known_error": "In our tests on 61 crystals, our DFT code and VASP agreed within 0.05 eV on a centre and 1 point on a share nine times in ten, but another choice of orbitals often changes a share by 10 to 60% of itself, and typically moves a centre by 0.1 eV, or by 0.3 for an early metal's d and 0.7 for a metal's p."}, "notes": ["Our DFT code projects the states on free atoms' orbitals, made orthogonal by Löwdin's method, and our own script averages over energy, so counts and shares are approximate.", "A shell's centre is the mean energy of the middle 80% of its filled states, over all its element's atoms, and its marks are the means around their 10% and 90% points. Its count includes its share of the bonds, so a formally empty shell has one too.", "What a shell has below the lowest energy that is counted, as in the 2s bands of N, O and F, is left out, so its count can be short.", "Energies are from the Fermi level, and states are counted down to −12 eV. A shell may have gaps between its marks, so its centre is a mean and needn't be a level. Weight in a distant band can pull a mark far out, and the centre too.", "Densities of states are of both spins, and are converged to about 5%, except beside narrow peaks and in dips. Those at the Fermi level are averaged over about 0.1 eV, so beside a steep edge they take in its tail.", "The rest of the states lies in shells that aren't named, such as most elements' outer s, or in no orbital, as between the atoms. Most metals' empty p shells aren't projected on, so their neighbours' counts and shares take in part of that weight.", "The empty d shell of Ca is projected on for the shares, and not for the counts.", "The d shell of Ca is wide enough to take in part of the neighbours' states, so its weight at the Fermi level can be too high."], "caution": "The crystal's structure or ground state is in some doubt; see the notes after the results.", "structure": {"cell": {"a": 7.63, "c": 14.673}, "sites": [["Ca", "4d", 0, 0.5, 0.25], ["Ca", "8i", 0.1676, 0.1676, 0.101], ["Ca", "8i", 0.18, 0.18, 0.3904], ["Si", "4c", 0, 0.5, 0], ["Si", "8i", 0.1117, 0.1117, 0.7473], ["F", "2a", 0, 0, 0]], "relaxed_in": "r²SCAN", "starting_structure": "a calculated one from the Materials Project"}, "values": {"filled_shells": {"Si 3p": {"electrons_per_atom": 4.1, "centre_eV": -1.42, "lower_mark_eV": -3.2, "upper_mark_eV": -0.3}, "F 2p": {"electrons_per_atom": 5.8, "centre_eV": -7.24, "lower_mark_eV": -7.3, "upper_mark_eV": -7.0}}, "states_at_the_fermi_level_per_eV_per_atom": 0.57, "mean_states_per_eV_per_atom_in_ranges_from_the_fermi_level": {"−1.5 to 0 eV": 0.74, "−0.3 to 0 eV": 0.72, "0 to 0.3 eV": 0.21, "0 to 1.5 eV": 0.23}, "shares_at_the_fermi_level_percent": {"Si 3p": 57, "Ca 3d": 39, "the rest": 4}, "states_at_the_fermi_level_per_eV_per_atom_of_its_element": {"Ca 3d": 0.38, "Si 3p": 0.92, "F 2p": 0.01}}, "ground_state": {"method": "r²SCAN", "program": "our DFT code", "energy_above_hull_meV_per_atom": 6, "magnetic_order": "ferromagnetic", "kind_of_order_is_decided_in_this_method": false}, "notes_on_the_results": {"notes": ["Within 1.5 eV of the Fermi level the density of states, per eV and atom and averaged over about 0.1 eV, is highest (0.96) at −0.85 eV. It stays above half of that from −1.63 to −0.63 eV, which reaches beyond those 1.5 eV. Within 1.5 eV of the Fermi level it is lowest (0.052) at +0.25 eV.", "The remaining notes are on the crystal's structure and ground state.", "The magnetic order is undecided, since the lowest states are too close to rank with confidence. DFT often gives a metal weak moments that the real one lacks, so this one's may not be real."]}, "run_times": {"this_property": ["Our DFT code, r²SCAN single point with density of states, 2 runs (17 atoms, 6×6×6 k-mesh, 10×10×10 k-mesh for the density of states, spin-polarised): 2.8 to 3.3 min each on 16 vCPUs (AMD EPYC).", "Of these, the runs added for the analysis of the shells (methods run: r²SCAN) used 45 vCPU-minutes.", "Of these, the runs added for the analysis of the Fermi level (methods run: r²SCAN) used 52 vCPU-minutes.", "A calculation may also rest on runs that weren't added for it."]}}